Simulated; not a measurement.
{"formula": "La2ScRh4Sn3", "space_group": "P-4m2", "property": "orbital make-up of the electronic states", "method": {"name": "r²SCAN, with Löwdin's projections of the states", "program": "our DFT code", "known_error": "In our tests on 61 crystals, our DFT code and VASP agreed within 0.05 eV on a centre and 1 point on a share nine times in ten, but another choice of orbitals often changes a share by 10 to 60% of itself, and typically moves a centre by 0.1 eV, or by 0.3 for an early metal's d and 0.7 for a metal's p."}, "notes": ["Our DFT code projects the states on free atoms' orbitals, made orthogonal by Löwdin's method, and our own script averages over energy, so counts and shares are approximate.", "A shell's centre is the mean energy of the middle 80% of its filled states, over all its element's atoms, and its marks are the means around their 10% and 90% points. Its count includes its share of the bonds, so a formally empty shell has one too.", "Energies are from the Fermi level, and states are counted down to −12 eV, or −17 for La 5d, Sc 3d, Sn 5s and Sn 5p. A shell may have gaps between its marks, so its centre is a mean and needn't be a level. Weight in a distant band can pull a mark far out, and the centre too.", "Densities of states are of both spins, and are converged to about 5%, except beside narrow peaks and in dips. Those at the Fermi level are averaged over about 0.1 eV, so beside a steep edge they take in its tail.", "The rest of the states lies in shells that aren't named, such as most elements' outer s, or in no orbital, as between the atoms. Most metals' empty p shells aren't projected on, so their neighbours' counts and shares take in part of that weight.", "The d shells of La and Sc are wide enough to take in part of the neighbours' states, so their weight in the filled states and at the Fermi level can be too high.", "The f shell of La is empty in the free atom, so its count is mixed in from other states, and its weight in the filled states and at the Fermi level depends much on the projection.", "These states are calculated without spin–orbit coupling, which would split Sn 5p."], "structure": {"cell": {"a": 4.396, "c": 11.256}, "sites": [["La", "2g", 0, 0.5, 0.2583], ["Sc", "1a", 0, 0, 0], ["Rh", "1c", 0.5, 0.5, 0.5], ["Rh", "1d", 0, 0, 0.5], ["Rh", "2g", 0, 0.5, 0.8607], ["Sn", "1b", 0.5, 0.5, 0], ["Sn", "2g", 0, 0.5, 0.6265]], "relaxed_in": "r²SCAN", "starting_structure": "a calculated one from the Alexandria database"}, "values": {"filled_shells": {"La 5d": {"electrons_per_atom": 2.0, "centre_eV": -2.25, "lower_mark_eV": -6.1, "upper_mark_eV": -0.2}, "La 4f": {"electrons_per_atom": 0.2, "centre_eV": -1.72, "lower_mark_eV": -3.9, "upper_mark_eV": -0.2}, "Sc 3d": {"electrons_per_atom": 1.7, "centre_eV": -2.09, "lower_mark_eV": -4.5, "upper_mark_eV": -0.2}, "Rh 4d": {"electrons_per_atom": 8.5, "centre_eV": -2.42, "lower_mark_eV": -3.8, "upper_mark_eV": -1.3}, "Sn 5s": {"electrons_per_atom": 1.3, "centre_eV": -7.98, "lower_mark_eV": -8.7, "upper_mark_eV": -4.5}, "Sn 5p": {"electrons_per_atom": 2.7, "centre_eV": -2.96, "lower_mark_eV": -4.5, "upper_mark_eV": -0.6}}, "states_at_the_fermi_level_per_eV_per_atom": 0.67, "mean_states_per_eV_per_atom_in_ranges_from_the_fermi_level": {"−1.5 to 0 eV": 0.62, "−0.3 to 0 eV": 0.69, "0 to 0.3 eV": 0.55, "0 to 1.5 eV": 0.65}, "shares_at_the_fermi_level_percent": {"Rh 4d": 28, "La 5d": 26, "Sn 5p": 22, "Sc 3d": 11, "La 4f": 3, "Sn 5s": 2, "the rest": 8}, "states_at_the_fermi_level_per_eV_per_atom_of_its_element": {"La 5d": 0.89, "La 4f": 0.093, "Sc 3d": 0.75, "Rh 4d": 0.47, "Sn 5s": 0.039, "Sn 5p": 0.49}}, "ground_state": {"method": "r²SCAN", "program": "our DFT code", "energy_above_hull_meV_per_atom": 78, "magnetic_order": "none"}, "notes_on_the_results": {"notes": ["Within 1.5 eV of the Fermi level the density of states, per eV and atom and averaged over about 0.1 eV, is highest (1.23) at +0.60 eV. It stays above half of that from +0.38 to +0.88 eV. Within 1.5 eV of the Fermi level it is lowest (0.32) at +1.30 eV."]}, "run_times": {"this_property": ["Our DFT code, r²SCAN single point with density of states (10 atoms, 256 k-points, 1,350-point k-mesh for the density of states): 31 s on 16 vCPUs (AMD EPYC)."]}}